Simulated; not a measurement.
{"formula": "ScCo2P2", "space_group": "P4/nmm", "property": "magnetic ground state among collinear orders", "method": {"name": "r²SCAN", "program": "dft", "known_error": "On metals of V to Ni other than oxides and halides in our tests, it told rightly whether a magnet has a net moment or is an antiferromagnet in 82 of 96, made strong magnets' net moments 14% too large on average, and gave moments to 13 of 22 that have no magnetic order. Its competing phases and elements may have used any of our builds. Put on one zero, their energies agreed within 0.13 meV per atom in nine of ten, but about one magnetic run in fifty ended in another state."}, "notes": ["The moments are spins alone, and a site's is that within a sphere whose radius is about 0.4 of its atom's shortest bond.", "A label such as Co1 counts that element's sites, in the structure's order.", "The polarisation is averaged over about 0.1 eV.", "Moments that are too large can reverse the polarisation's sign, as they do in iron.", "r²SCAN puts the magnetic metals Cr, Fe and Co too low in energy beside many of their compounds, so one that has been made can seem unstable, most of all where that element is among its competing phases.", "In our tests r²SCAN made most magnetic metals' net moments too large, a few by over half. A weak moment can be several times too large, and even a large one may not be real."], "caution": "Some of these results are doubtful; see the notes after them.", "structure": {"origin_choice": 2, "cell": {"a": 3.8, "c": 8.838}, "sites": [["Sc", "2c", 0.25, 0.25, 0.2559], ["Co", "2a", 0.75, 0.25, 0], ["Co", "2c", 0.25, 0.25, 0.6178], ["P", "2b", 0.75, 0.25, 0.5], ["P", "2c", 0.25, 0.25, 0.8643]], "relaxed_in": "r²SCAN", "starting_structure": "a calculated one from the Alexandria database"}, "values": {"magnetic_order": "ferromagnetic", "kind_of_order_is_decided_in_this_method": false, "net_moment_μB_per_formula_unit": 0.51, "magnetisation_T": 0.093, "site_moments_μB": {"Co1": 0.6}, "spin_polarisation_at_fermi_level_percent": 1, "list_of_orders": [{"order": "spins opposed in none of the Co1–Co1 pairs at 2.69 Å and all at 8.84 Å", "energy_meV_per_magnetic_atom": -0.1}, {"order": "parallel spins", "energy_meV_per_magnetic_atom": 0}, {"order": "spins opposed in half of the Co1–Co1 pairs at 2.69 Å and none at 8.84 Å", "energy_meV_per_magnetic_atom": 10.8}, {"order": "spins opposed in half of the Co1–Co1 pairs at 2.69 Å and all at 8.84 Å", "energy_meV_per_magnetic_atom": 12.1}]}, "ground_state": {"method": "r²SCAN", "program": "dft", "energy_above_hull_meV_per_atom": 71}, "notes_on_the_results": {"notes": ["By their coarse meshes of k-points, the list's energies can be several meV off.", "Another structure of this formula, one from OQMD in space group I4/mmm, lies 62 meV per atom below the crystal.", "The magnetic order is undecided, since the lowest states are too close to rank with confidence. One of them has opposed spins and no net moment, and the values are for another.", "This is the lowest state found from 11 collinear starts. The list's distances and energies, per magnetic atom, are from rougher runs with fewer k-points, on the structure relaxed from parallel spins. The differences below zero are too small for those runs to tell, and the lowest had no final run. The list leaves out further states, from +14.2 up. The atoms that count as magnetic here are half of the Co."]}}